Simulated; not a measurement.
{"formula": "NaLi2Sb3S6", "space_group": "C2/m", "property": "effective masses", "method": {"name": "r²SCAN without spin–orbit coupling or phonons, as the bare bands' conductivity masses, averaged over each edge's carriers at 300 K", "program": "The DFT code and BoltzTraP2 26.3.1", "known_error": "In our tests against HSE06 with spin–orbit coupling, r²SCAN's mean masses were 8% off for the electrons of 12 semiconductors and 13% off for the holes of nine, which were mostly too light."}, "notes": ["A carrier's mass is the harmonic mean over directions.", "The distance to the next band is the least at one k-point, among the states within 0.1 eV of the edge.", "Spin–orbit coupling on its heavy atoms can change the masses markedly.", "Coordinates of k are in the reciprocal axes of the conventional cell."], "caution": "The crystal's structure or ground state is in some doubt; see the notes after the results.", "values": {"electron_mass_mₑ": 0.33, "electron_masses_by_direction_mₑ": {"along b": 0.19, "at 26° from [101]": 0.28, "at 15° from [10−1]": 2.8}, "electron_density_of_states_mass_mₑ": 0.47, "effective_density_of_conduction_states_at_300_K_per_cm3": 8.1e+18, "conduction_bottom_at": "zone-boundary point k = (1, 0, −0.5)", "distance_to_the_next_conduction_band_eV": 0.57, "hole_mass_mₑ": 1.6, "hole_masses_by_direction_mₑ": {"along b": 0.94, "at 6° from the normal to the bc plane": 1.6, "at 6° from c": 4.3}, "hole_density_of_states_mass_mₑ": 5.1, "effective_density_of_valence_states_at_300_K_per_cm3": 2.9e+20, "valence_top_at": "near k = (1.04, 0.16, −0.32)", "distance_to_the_next_valence_band_eV": 0.36}, "structure": {"cell": {"a": 17.074, "b": 3.912, "c": 7.943, "beta": 101.86}, "sites": [["Na", "2a", 0, 0, 0], ["Li", "4i", 0.3372, 0, 0.6893], ["Sb", "2c", 0, 0, 0.5], ["Sb", "4i", 0.3288, 0, 0.1718], ["S", "4i", 0.1695, 0, 0.599], ["S", "4i", 0.1783, 0, 0.1065], ["S", "4i", 0.4873, 0, 0.7334]], "relaxed_in": "r²SCAN", "starting_structure": "a calculated one from the Alexandria database"}, "ground_state": {"method": "r²SCAN", "program": "dft", "energy_above_hull_meV_per_atom": 60, "magnetic_order": "none"}, "notes_on_the_results": {"notes": ["The remaining notes are on the crystal's structure and ground state.", "Without spin–orbit coupling, a narrow gap in r²SCAN of a compound of Sb, Te, Hg or Tl can be too wide as well as too narrow."]}, "run_times": {"this_property": ["r²SCAN single point with band energies, 5 runs (12 atoms, 36 k-points): from 5 s (bands at 258 k-points) to 25 s (bands at 320 k-points) on 16 vCPUs, summing to 65 s.", "r²SCAN single point with band energies (12 atoms, 36 k-points, bands at 1 k-point): 11 s on 4 vCPUs (Intel Xeon).", "BoltzTraP2, band interpolation and Boltzmann transport (12 atoms, 4 bands, 560 irreducible k-points): 6 s on 4 vCPUs (AMD EPYC).", "Together these used 18 vCPU-minutes."]}}